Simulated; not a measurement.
{"material": "amorphous La₂Si₂O₇", "defect": "Gd in place of La", "method": "These results are calculated by density functional theory, in the hybrid HSE06 unless a key names another functional. The film is modelled by 6 periodic cells, with no surface, which were chosen from 8 for a low energy, a wide gap and few dangling bonds. First the learned potential PET-MAD-S 1.6 quenched them from the melt at about 70 K/ps, with springs to keep hot anions from pairing. r²SCAN then aged each by keeping whichever of over 100 local disturbances lowered it, and r²SCAN+rVV10 relaxed it to zero stress. Plain r²SCAN then relaxed its atoms once more. Each site is a random La atom of a cell. The film only relaxes about the defect, and isn't melted or annealed with it, so an impurity that was there during growth may be bonded otherwise. Our plane-wave PAW DFT code relaxed each charge at fixed volume and spin, first in r²SCAN (500 eV) from distorted starts and from the neighbouring charges' structures, and then in HSE06 (450 eV) from the best of those, at Γ. Spin–orbit coupling and zero-point motion are left out. Charged cells have Kumagai and Oba's correction, and vertical levels that of Gake et al., both in our own code, with the film's dielectric constants from perturbation theory in r²SCAN, at Γ in one to three of its cells.", "known_error": "In our tests, mostly on vacancies, H and main-group guests in oxides and nitrides, a site's thermodynamic level in HSE06 moved by 0.05 eV in VASP at the same structures (root mean square), by 0.2 in a cell four times as large, and by 0.2 with 60% more starts, which moved a mean of six sites by 0.1. Most hardly moved, and a few by 1 eV or more. Those starts moved HSE06's vertical levels by 0.4 eV, and formation energies in both HSE06 and r²SCAN by 0.2, apart from two sites in Si₃N₄. Where we compared them, HSE06's gaps of such cells lay from about 1.5 eV under measured ones (SiO₂ and AlN) to about 1 over (Nb₂O₅), so whether a level near an edge is in a real film's gap isn't settled.", "check_against_measurements": "In HSE06, eleven vertical levels in amorphous oxides were 0.9 eV from measured absorption, photoemission and detrapping energies (root mean square), which misses our bar of 0.6, though an absorption also has the attraction that these leave out. The error in a change was 1.2 eV, against 2.1 for predicting none. HSE06's thermodynamic levels in two silicate glasses failed against redox potentials in melts: under 80% of pairs were in order, and changes were worse than predicting none. A melt compensates each charge and these cells don't, and the errors follow the defect's charge, by about 1 eV for each unit.", "warnings": ["Where a relaxed state has an unpaired hole on the film's anions, its spin was only tried parallel to the 4f shell's."], "definitions": "A level is the Fermi level at which two relaxed charges are equal in energy, whatever barrier lies between them. A vertical level keeps the atoms of its first charge, and has no attraction between electron and hole. Each method's edges are its own highest filled and lowest empty levels of the same cell with nothing added. They can be tail states, and they and the film's own traps can lie on the miscoordinated atoms that a fast quench leaves. U is the level at which a charge gains an electron less that at which it loses one. It is given only at sites where every carrier is on or beside the defect, and the spin on the Gd changes in both steps with no bond between anions made or broken, so its mean needn't be the difference of the mean levels. A carrier counts as spread if under about half of it lies in a sphere of 15 atoms' volume. So small a cell can't hold a shallow, hydrogen-like state. A state with no unpaired electron is spin-restricted. Each method has its own state of each charge, which is the lowest that it found, except that one with a spread carrier has to be 0.7 eV lower to count, and one with a carrier trapped elsewhere 0.5 eV. Charges that weren't tried can be lower, as the film itself can trap further carriers. A bond is any contact within 0.45 Å of the covalent radii's sum that no third atom bridges at over 80°. Formation energies have the Fermi level at the method's own valence edge, and exchange atoms with hcp Gd and double hcp La. They leave out what the glass itself gained, where undoing the defect shows a gain. If the Gd held all the change, its formal valence would be the charge plus 3. An atom's spin or share is that in its Voronoi cell.", "charges_tried": ["+1", "0", "−1"], "site": "5 of 6", "place_angstrom": [8.58, 6.7, 8.09], "bonds_of_the_La_that_was_there_in_r2scan": "O at 2.46, O at 2.48, O at 2.48, O at 2.48, O at 2.52, O at 2.55, O at 3.02, O at 3.10 Å", "the_host_cells_atoms_by_number_of_bonds_in_r2scan": {"La": {"7": 4, "8": 13, "9": 3}, "O": {"2": 2, "3": 37, "4": 31}, "Si": {"4": 20}}, "structure_before_relaxing_made_from_the_r2scan_host": {"lattice_angstrom": [[11.786, 0.058, 0.11], [0.051, 11.281, -0.24], [0.107, -0.241, 11.636]], "positions_angstrom": {"La1": [4.78, 4.21, 3.66], "La2": [4.64, 8.33, 8.77], "La3": [4.33, 10.48, 3.99], "La4": [0.31, 7.92, 4.21], "La5": [5.18, 3.74, 9.41], "La6": [7.48, 11.22, 8.01], "La7": [5.59, -0.11, 11.48], "La8": [0.71, 4.44, 2.29], "La9": [9.68, 0.58, 11.57], "La10": [11.52, 8.8, 8.54], "La11": [2.45, 5.19, 6.98], "La12": [11.77, 4.0, 9.86], "La13": [10.41, 7.96, 0.88], "La14": [6.3, 6.34, 0.72], "La15": [2.99, 0.35, 8.51], "La16": [12.07, 11.17, 2.31], "La17": [8.87, 5.41, 3.88], "La18": [8.49, 3.2, 6.7], "La19": [7.99, 10.57, 2.6], "O20": [4.79, 10.36, 1.65], "O21": [6.49, 4.02, 1.76], "O22": [2.78, 7.4, 10.29], "O23": [6.23, 8.9, 3.96], "O24": [8.56, 5.87, 1.37], "O25": [8.06, 9.65, 6.59], "O26": [0.55, 6.13, 5.84], "O27": [2.44, 9.76, 0.33], "O28": [11.92, 0.78, 7.49], "O29": [6.97, 8.13, 9.32], "O30": [4.5, 5.45, 10.89], "O31": [4.48, 1.74, 5.13], "O32": [2.77, 1.44, 0.52], "O33": [9.53, 3.14, 4.54], "O34": [11.97, 8.89, 2.26], "O35": [10.41, 8.49, 6.34], "O36": [2.8, 3.29, 2.46], "O37": [3.59, 2.59, 7.53], "O38": [2.21, 9.66, 9.34], "O39": [0.2, 4.15, 7.41], "O40": [1.77, 1.69, 9.85], "O41": [11.02, 6.5, 8.27], "O42": [6.56, 6.21, 3.85], "O43": [0.2, 0.73, 0.2], "O44": [4.75, 5.94, 8.18], "O45": [3.5, 8.15, 1.96], "O46": [9.35, 1.18, 7.39], "O47": [9.44, 8.17, 9.94], "O48": [12.16, 8.43, 10.85], "O49": [7.64, 8.42, 0.37], "O50": [4.57, 5.13, 5.78], "O51": [6.71, 3.13, 4.75], "O52": [9.6, 1.11, 2.65], "O53": [2.24, 4.91, 9.64], "O54": [4.41, 5.82, 2.05], "O55": [9.76, 5.34, 6.28], "O56": [11.77, 2.39, 3.24], "O57": [9.77, 10.25, 0.97], "O58": [2.67, 7.62, 7.2], "O59": [8.24, 7.52, 5.2], "O60": [10.84, 5.45, 0.23], "O61": [4.05, 9.81, 6.74], "O62": [7.81, 10.37, 10.43], "O63": [10.66, 1.94, 9.59], "O64": [0.79, 3.28, 0.23], "O65": [5.9, 7.36, 6.23], "O66": [2.18, 6.11, 0.66], "O67": [10.77, 6.39, 3.15], "O68": [6.58, 1.52, 6.77], "O69": [6.47, 0.42, 4.32], "O70": [4.89, 1.89, 2.09], "O71": [7.13, 4.95, 10.31], "O72": [6.96, 5.07, 7.14], "O73": [2.68, 8.84, 4.7], "O74": [7.47, 2.58, 9.24], "O75": [2.68, 0.6, 3.01], "O76": [1.42, 9.88, 6.72], "O77": [2.5, 3.5, 5.28], "O78": [9.9, 3.74, 2.1], "O79": [10.26, 10.76, 8.91], "O80": [7.21, 1.38, 1.05], "O81": [5.1, -0.34, 9.29], "O82": [2.03, 6.26, 3.23], "O83": [5.51, 2.39, 11.3], "O84": [0.24, 10.82, 4.57], "O85": [9.04, 3.42, 11.34], "O86": [2.29, 0.83, 6.03], "O87": [9.29, 4.47, 8.9], "O88": [9.38, 9.58, 4.1], "O89": [4.91, 8.66, 11.22], "Si90": [6.12, 2.6, 1.15], "Si91": [6.63, 7.56, 4.73], "Si92": [2.94, 5.83, 10.77], "Si93": [0.93, 11.26, 5.9], "Si94": [3.02, 6.6, 2.03], "Si95": [10.56, 0.88, 8.4], "Si96": [10.17, 2.49, 3.23], "Si97": [5.58, 5.83, 6.78], "Si98": [6.15, 1.7, 5.23], "Si99": [3.16, 2.26, 5.98], "Si100": [2.76, 8.93, 6.3], "Si101": [3.22, 1.8, 2.07], "Si102": [3.91, 9.25, 0.87], "Si103": [1.92, 8.78, 10.65], "Si104": [1.44, 1.59, 11.42], "Si105": [9.08, 8.95, 5.56], "Si106": [8.24, 3.81, 9.94], "Si107": [8.0, 8.72, 10.49], "Si108": [11.24, 5.53, 6.93], "Si109": [9.53, 4.71, 0.82], "Gd110": [8.58, 6.7, 8.09]}}, "gap_in_hse06_ev": 5.53, "gap_in_r2scan_ev": 4.51, "levels": [{"charges": "+1/0", "above_valence_edge_in_hse06_ev": 1.06, "below_conduction_edge_in_hse06_ev": 4.47, "above_valence_edge_in_r2scan_ev": 0.58, "notes_on_hse06": ["Here a carrier lies mainly on the film's atoms beyond the defect's first neighbours at charge +1, in a trap that the film has anyway or that the defect made."]}, {"charges": "0/−1", "above_valence_edge_in_hse06_ev": 4.75, "below_conduction_edge_in_hse06_ev": 0.78, "above_valence_edge_in_r2scan_ev": 4.01, "notes_on_hse06": ["Here a carrier lies mainly on the film's atoms beyond the defect's first neighbours at charge −1, in a trap that the film has anyway or that the defect made."]}], "states_in_hse06": [{"charge": "+1", "unpaired_electrons": 8, "carriers": "some trapped elsewhere in the film", "lowest_of_the_charges_tried_at_fermi_levels": "below 1.06 eV", "formation_energy_in_r2scan_ev": -0.32, "correction_included_in_hse06_ev": 0.14, "bonds_of_the_added_Gd": "O at 2.33, O at 2.35, O at 2.37, O at 2.39, O at 2.41, O at 2.46, O at 2.58, O at 2.77 Å", "atoms_with_most_spin": [{"atom": "Gd110", "spin": 6.99}, {"atom": "O57", "spin": 0.79, "from_the_added_atom_angstrom": 5.4, "bonds": "La at 2.45, La at 2.47, La at 2.52 Å"}, {"atom": "O49", "spin": 0.15, "from_the_added_atom_angstrom": 4.1, "bonds": "Si at 1.63, La at 2.46, La at 2.96 Å"}], "unpaired_electrons_tried_in_either_method": [8], "starts": {"HSE06": 3, "r²SCAN": 12}, "largest_force_ev_per_angstrom": 0.019, "relaxed_positions_of_atoms_that_moved_over_0.15_angstrom": {"La4": [0.46, 7.8, 4.08], "La5": [5.23, 3.86, 9.32], "La6": [7.65, 10.85, 7.82], "La7": [5.72, -0.23, 11.51], "La10": [11.4, 8.75, 8.42], "La11": [2.43, 5.33, 6.87], "La12": [11.86, 3.86, 9.83], "La15": [3.16, 0.37, 8.58], "La16": [12.35, 11.3, 2.46], "La17": [9.06, 5.41, 3.86], "La19": [8.21, 10.53, 3.23], "O20": [4.61, 10.4, 1.65], "O25": [8.7, 8.58, 7.4], "O26": [0.4, 6.03, 5.69], "O27": [2.25, 9.66, 0.42], "O28": [11.78, 1.05, 7.54], "O29": [6.92, 8.0, 9.48], "O30": [4.56, 5.58, 10.83], "O31": [4.47, 1.63, 5.24], "O32": [2.64, 1.3, 0.64], "O34": [11.46, 9.15, 2.42], "O35": [10.81, 8.65, 5.91], "O37": [3.72, 2.69, 7.6], "O38": [2.38, 9.71, 9.43], "O40": [1.7, 1.5, 9.9], "O41": [10.84, 6.56, 8.13], "O42": [6.8, 6.24, 3.76], "O43": [0.07, 0.67, 0.32], "O44": [4.67, 6.15, 8.01], "O46": [9.19, 1.24, 7.63], "O47": [9.41, 7.96, 10.14], "O50": [4.62, 5.37, 5.63], "O51": [6.63, 3.1, 4.91], "O57": [9.29, 9.98, 1.08], "O58": [2.26, 7.73, 7.14], "O59": [8.5, 7.82, 4.79], "O63": [10.59, 1.86, 9.81], "O65": [6.22, 7.4, 6.13], "O67": [10.93, 6.31, 2.94], "O68": [6.64, 1.24, 6.74], "O69": [6.4, 0.47, 4.19], "O71": [7.3, 5.1, 10.26], "O72": [6.88, 5.09, 7.28], "O73": [2.52, 9.05, 4.74], "O74": [7.36, 2.73, 9.19], "O75": [2.78, 0.69, 3.15], "O76": [1.34, 10.14, 6.85], "O77": [2.67, 3.58, 5.31], "O80": [7.23, 1.48, 0.86], "O81": [5.25, -0.49, 9.29], "O83": [5.4, 2.38, 11.18], "O84": [0.2, 11.18, 4.64], "O86": [2.25, 1.02, 6.24], "O87": [9.4, 4.36, 8.93], "O88": [8.66, 10.3, 5.49], "Si90": [6.06, 2.63, 0.98], "Si91": [6.83, 7.61, 4.6], "Si93": [0.85, 11.5, 6.02], "Si97": [5.63, 5.96, 6.71], "Si100": [2.57, 9.08, 6.36], "Si104": [1.35, 1.45, 11.46], "Si105": [9.23, 8.84, 5.9], "Gd110": [8.51, 6.51, 8.46]}}, {"charge": "0", "unpaired_electrons": 7, "carriers": "on or beside the defect", "lowest_of_the_charges_tried_at_fermi_levels": "above 1.06 eV and below 4.75 eV", "formation_energy_in_r2scan_ev": 0.26, "bonds_of_the_added_Gd": "O at 2.35, O at 2.36, O at 2.37, O at 2.37, O at 2.39, O at 2.44, O at 2.62, O at 2.72 Å", "atoms_with_most_spin": [{"atom": "Gd110", "spin": 6.99}], "unpaired_electrons_tried_in_either_method": [7], "starts": {"HSE06": 1, "r²SCAN": 15}, "largest_force_ev_per_angstrom": 0.012, "relaxed_positions_of_atoms_that_moved_over_0.15_angstrom": {"La4": [0.48, 7.76, 4.1], "La6": [7.62, 10.83, 7.82], "La9": [9.57, 0.42, 11.73], "La10": [11.33, 8.8, 8.39], "La16": [12.26, 11.26, 2.45], "La19": [8.19, 10.59, 3.09], "O20": [4.58, 10.4, 1.59], "O25": [8.73, 8.62, 7.39], "O27": [2.21, 9.61, 0.4], "O28": [11.77, 0.9, 7.6], "O30": [4.54, 5.6, 10.83], "O31": [4.44, 1.66, 5.25], "O34": [11.66, 9.05, 2.4], "O35": [10.78, 8.66, 5.87], "O40": [1.7, 1.54, 9.88], "O41": [10.85, 6.58, 8.19], "O42": [6.72, 6.28, 3.73], "O43": [0.13, 0.66, 0.31], "O44": [4.7, 6.11, 8.05], "O45": [3.63, 8.02, 1.8], "O46": [9.2, 1.22, 7.64], "O47": [9.29, 7.97, 10.16], "O48": [12.04, 8.48, 10.71], "O49": [7.29, 8.36, 0.35], "O50": [4.61, 5.34, 5.66], "O51": [6.63, 3.12, 4.97], "O57": [9.38, 10.08, 1.12], "O58": [2.48, 7.72, 7.07], "O59": [8.45, 7.79, 4.81], "O63": [10.6, 1.88, 9.82], "O65": [6.15, 7.41, 6.12], "O67": [10.9, 6.27, 3.06], "O68": [6.63, 1.25, 6.77], "O69": [6.39, 0.51, 4.2], "O71": [7.26, 5.11, 10.26], "O73": [2.58, 9.03, 4.65], "O74": [7.36, 2.76, 9.2], "O76": [1.36, 10.06, 6.75], "O77": [2.63, 3.59, 5.33], "O84": [0.14, 11.19, 4.64], "O86": [2.19, 1.02, 6.22], "O88": [8.63, 10.3, 5.41], "O89": [4.69, 8.88, 11.06], "Si91": [6.77, 7.63, 4.59], "Si93": [0.82, 11.46, 6.01], "Si94": [3.1, 6.5, 1.94], "Si95": [10.46, 0.9, 8.57], "Si97": [5.63, 5.95, 6.72], "Si100": [2.64, 9.08, 6.26], "Si102": [3.77, 9.27, 0.79], "Si105": [9.2, 8.87, 5.85], "Si107": [7.83, 8.62, 10.52], "Gd110": [8.5, 6.53, 8.45]}}, {"charge": "−1", "unpaired_electrons": 8, "carriers": "some trapped elsewhere in the film", "lowest_of_the_charges_tried_at_fermi_levels": "above 4.75 eV", "formation_energy_in_r2scan_ev": 4.27, "correction_included_in_hse06_ev": 0.15, "bonds_of_the_added_Gd": "O at 2.35, O at 2.35, O at 2.37, O at 2.38, O at 2.39, O at 2.40, O at 2.58, O at 2.83 Å", "atoms_with_most_spin": [{"atom": "Gd110", "spin": 6.99}, {"atom": "La15", "spin": 0.27, "from_the_added_atom_angstrom": 7.4, "bonds": "O at 2.31, O at 2.41, O at 2.44, O at 2.55, O at 2.56, O at 2.62, O at 3.04 Å"}, {"atom": "La5", "spin": 0.21, "from_the_added_atom_angstrom": 4.5, "bonds": "O at 2.38, O at 2.38, O at 2.39, O at 2.63, O at 2.68, O at 2.81, O at 3.08 Å"}, {"atom": "La7", "spin": 0.17, "from_the_added_atom_angstrom": 6.2, "bonds": "O at 2.32, O at 2.46, O at 2.48, O at 2.53, O at 2.57, O at 2.58, O at 3.00, O at 3.04 Å"}], "other_minima": [{"uncorrected_energy_over_this_in_hse06_ev": 0.22, "unpaired_electrons": 8}], "unpaired_electrons_tried_in_either_method": [8], "starts": {"HSE06": 3, "r²SCAN": 16}, "largest_force_ev_per_angstrom": 0.012, "relaxed_positions_of_atoms_that_moved_over_0.15_angstrom": {"La4": [0.48, 7.72, 4.08], "La6": [7.6, 10.77, 7.8], "La7": [5.58, 0.04, 11.3], "La9": [9.59, 0.4, 11.71], "La10": [11.31, 8.79, 8.35], "La12": [11.85, 3.82, 9.86], "La14": [6.37, 6.22, 0.78], "La15": [3.22, 0.46, 8.55], "La16": [12.24, 11.22, 2.46], "La19": [8.09, 10.64, 2.98], "O20": [4.64, 10.43, 1.57], "O21": [6.68, 3.88, 2.1], "O23": [6.26, 8.98, 3.83], "O25": [8.74, 8.6, 7.33], "O27": [2.29, 9.57, 0.4], "O28": [11.73, 0.9, 7.59], "O31": [4.39, 1.69, 5.26], "O34": [11.71, 8.99, 2.35], "O35": [10.77, 8.65, 5.81], "O37": [3.6, 2.78, 7.57], "O38": [2.39, 9.78, 9.39], "O40": [1.66, 1.54, 9.86], "O41": [10.84, 6.58, 8.17], "O42": [6.67, 6.29, 3.69], "O43": [0.17, 0.65, 0.33], "O44": [4.75, 6.11, 8.05], "O45": [3.82, 7.96, 1.67], "O46": [9.16, 1.2, 7.63], "O47": [9.33, 8.03, 10.15], "O48": [12.11, 8.52, 10.66], "O49": [7.34, 8.31, 0.36], "O50": [4.62, 5.34, 5.68], "O51": [6.59, 3.12, 5.05], "O52": [9.73, 1.04, 2.69], "O54": [4.45, 5.57, 1.96], "O57": [9.44, 10.07, 1.1], "O58": [2.54, 7.75, 7.06], "O59": [8.42, 7.74, 4.79], "O61": [3.96, 9.94, 6.62], "O63": [10.56, 1.85, 9.82], "O65": [6.09, 7.46, 6.07], "O67": [10.91, 6.2, 3.09], "O68": [6.56, 1.24, 6.82], "O69": [6.35, 0.53, 4.25], "O71": [7.29, 5.14, 10.26], "O72": [7.01, 5.22, 7.14], "O73": [2.56, 9.04, 4.62], "O74": [7.34, 2.77, 9.18], "O76": [1.32, 10.04, 6.72], "O77": [2.59, 3.63, 5.28], "O80": [7.24, 1.27, 1.17], "O81": [5.37, -0.57, 9.08], "O82": [2.18, 6.26, 3.1], "O83": [5.75, 2.59, 11.47], "O84": [0.13, 11.21, 4.64], "O86": [2.15, 1.07, 6.23], "O88": [8.61, 10.27, 5.3], "O89": [4.77, 8.99, 11.0], "Si90": [6.25, 2.57, 1.32], "Si91": [6.75, 7.65, 4.55], "Si93": [0.81, 11.46, 6.02], "Si94": [3.16, 6.49, 1.87], "Si95": [10.43, 0.88, 8.56], "Si97": [5.65, 5.98, 6.71], "Si98": [6.06, 1.65, 5.37], "Si100": [2.64, 9.11, 6.23], "Si105": [9.19, 8.85, 5.78], "Si107": [7.84, 8.64, 10.54], "Gd110": [8.5, 6.53, 8.46]}}]}